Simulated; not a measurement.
{"formula": "La4Sb3N2", "space_group": "C2/m", "property": "Mössbauer parameters", "of": {"nucleus": "121Sb"}, "method": {"name": "r²SCAN+rVV10", "program": "dft", "known_error": "In our tests its isomer shifts missed 16 measured ones by 0.5 mm/s on average, and its quadrupole couplings missed 83 measured ones of various elements, three of them Sb's, by 10% in the median."}, "notes": ["The parameters are for atoms at rest. Velocities are for the γ ray of 37.13 keV. The coupling is eQVzz, for the ground level's tabulated quadrupole moment Q of −543 mb (Stone, IAEA, INDC(NDS)-0833, 2021). A site's number counts its element's sites in the structure's order.", "The isomer shift is against InSb, from the density at the nucleus by a straight line that is fitted to the measured shifts of 16 sites. In our tests that line put InSb itself at +0.47 mm/s, and not at zero. How well it ranks similar crystals hasn't been tested.", "Spin–orbit coupling is left out, which can move the gradients at and beside Sb. In our tests it moved some heavy elements' by next to nothing, and Bi's in Bi₂Se₃ by over half."], "structure": {"cell": {"a": 14.603, "b": 4.323, "c": 10.299, "beta": 125.38}, "sites": [["La", "4i", 0.1221, 0, 0.3941], ["La", "4i", 0.305, 0, 0.8471], ["Sb", "2a", 0, 0, 0], ["Sb", "4i", 0.4136, 0, 0.3384], ["N", "4i", 0.3039, 0, 0.638]], "relaxed_in": "r²SCAN+rVV10", "starting_structure": "a calculated one from the Alexandria database"}, "values": {"sites": {"Sb1": {"isomer_shift_mm_per_s": 0.84, "quadrupole_coupling_mm_per_s": -2.71, "Vzz_1e21_V_per_m2": 6.18, "asymmetry": 0.4, "Vzz_axis": "at 55° to its shortest bond (to La)"}, "Sb2": {"isomer_shift_mm_per_s": 0.03, "quadrupole_coupling_mm_per_s": -14.12, "Vzz_1e21_V_per_m2": 32.2, "asymmetry": 0.51, "Vzz_axis": "towards a neighbouring Sb"}}, "mean_isomer_shift_mm_per_s": 0.3}, "ground_state": {"method": "r²SCAN+rVV10", "program": "dft", "energy_above_hull_meV_per_atom": 88, "magnetic_order": "none"}, "notes_on_the_results": {"notes": ["By Löwdin's projections, Sb1's valence shell holds 1.54 s and 3.88 p electrons, of which the p orbital along the axis of Vzz holds 1.33 electrons, and the two across it 1.27 each on average; Sb2's valence shell holds 1.64 s and 3.66 p electrons, of which the p orbital along the axis of Vzz holds 0.98 electrons, and the two across it 1.34 each on average. These counts move charge from anions to cations, so they compare only between sites with like neighbours, and to about 0.03 electron. In our tests such counts followed large changes of a gradient, but not always those of about 10%. In a few test crystals an s electron was worth about −19 mm/s of shift, and a p electron +1."]}, "run_times": {"this_property": ["r²SCAN+rVV10 single point with electric field gradients, 2 runs (9 atoms): 32 s (756 k-points) and 58 s (1,440 k-points) on 16 vCPUs.", "r²SCAN+rVV10 single point (9 atoms, 375 k-points): 20 s on 16 vCPUs (AMD EPYC).", "Together these used 29 vCPU-minutes."]}}